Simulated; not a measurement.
{"formula": "La5PdSn2", "space_group": "Pbam", "property": "Mössbauer parameters", "of": {"nucleus": "119Sn"}, "method": {"name": "r²SCAN", "program": "dft", "known_error": "In our tests its isomer shifts missed 27 measured ones by 0.12 mm/s on average, and its splittings were typically a quarter off, and too large for tin(II)."}, "notes": ["The parameters are for atoms at rest. Velocities are for the γ ray of 23.87 keV. The splitting has the sign of eQVzz, for the excited level's tabulated quadrupole moment Q of −132 mb (Stone, IAEA, INDC(NDS)-0833, 2021).", "The isomer shift is against CaSnO₃ or SnO₂, from the density at the nucleus by a straight line that is fitted to the measured shifts of 27 sites. How well it ranks similar crystals hasn't been tested.", "Spin–orbit coupling is left out, which can move the gradients at and beside Sn. In our tests it moved some heavy elements' by next to nothing, and Bi's in Bi₂Se₃ by over half.", "Where the asymmetry is near 1, the signs and Vzz's axis say little."], "values": {"sites": {"Sn": {"isomer_shift_mm_per_s": 1.86, "quadrupole_splitting_mm_per_s": 0.47, "Vzz_1e21_V_per_m2": -5.14, "asymmetry": 0.82, "Vzz_axis": "along c"}}}, "structure": {"cell": {"a": 8.306, "b": 13.043, "c": 4.807}, "sites": [["La", "2a", 0, 0, 0], ["La", "4g", 0.1529, 0.2861, 0], ["La", "4h", 0.1823, 0.5647, 0.5], ["Pd", "2c", 0, 0.5, 0], ["Sn", "4h", 0.0704, 0.8299, 0.5]], "relaxed_in": "r²SCAN", "starting_structure": "a calculated one from the Alexandria database"}, "ground_state": {"method": "r²SCAN", "program": "dft", "energy_above_hull_meV_per_atom": 0, "magnetic_order": "none"}, "notes_on_the_results": {"notes": ["By Löwdin's projections, Sn's valence shell holds 1.39 s and 3.22 p electrons, of which the p orbital along the axis of Vzz holds 1.09 electrons, and the two across it 1.07 each on average. These counts move charge from anions to cations, so they compare only between sites with like neighbours, and to about 0.03 electron. In our tests an imbalance of under 0.2 electron followed the gradient poorly. In a few test crystals an s electron was worth about +3.6 mm/s of shift, and a p electron −0.4."]}, "run_times": {"this_property": ["r²SCAN single point with electric field gradients, 2 runs (16 atoms): 18 s (180 k-points) and 36 s (392 k-points) on 16 vCPUs (AMD EPYC).", "r²SCAN single point (16 atoms, 180 k-points): 31 s on 16 vCPUs (AMD EPYC).", "Together these used 23 vCPU-minutes."]}}